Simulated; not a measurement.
{"formula": "CoSnO3", "space_group": "R-3", "property": "band gap and magnetic moments under pressure", "method": {"name": "r²SCAN+U (U = 2.3 eV on Co), from cells of slightly less and more volume with the shape and atoms relaxed, at 0 K", "program": "dft", "known_error": "In our tests of r²SCAN on nine mostly stiff crystals without moments, the gap's dE/d ln V was on average 1.0 eV from the measured one and its dE/dP 7 meV per GPa, though a soft crystal's error per GPa can be many times that, and those tests say nothing of a magnet's slopes."}, "notes": ["The slopes leave out spin–orbit coupling, which can change them.", "The remaining notes are on the crystal's structure and ground state.", "In our tests on oxides, the gap in r²SCAN with a U missed measured ones by 0.5 eV on average, and was about as often too wide as too narrow.", "r²SCAN+U can choose the wrong magnetic order, or give one to a crystal that really has none."], "values": {"gap_slope_with_pressure_meV_per_GPa": 8.0, "gap_slope_with_log_volume_eV": -1.37, "least_direct_gap_slope_with_log_volume_eV": -1.27, "log_moment_slope_with_log_volume": 0.01, "hydrostatic_bulk_modulus_GPa": 170}, "structure": {"cell": {"a": 5.306, "c": 14.064}, "sites": [["Co", "6c", 0, 0, 0.1398], ["Sn", "6c", 0, 0, 0.3518], ["O", "18f", 0.0079, 0.3046, 0.2517]], "relaxed_in": "r²SCAN+U (U = 2.3 eV on Co)", "starting_structure": "a calculated one from the Materials Project"}, "ground_state": {"method": "r²SCAN+U", "program": "dft", "energy_above_hull_meV_per_atom": 26, "band_gap_eV": 2.02, "band_gap_with_spin_orbit_eV": 2.01, "magnetic_order": "antiferromagnetic"}, "notes_on_the_results": {"notes": ["With 2% less and more volume (steps of 0.02 in ln V), and the shape and atoms relaxed, in the same magnetic order, the pressure changes by +3.56 and −3.25 GPa, which is a bulk modulus of 170 GPa. Each 1% of volume changes a by 0.24% and c by 0.51%.", "The r²SCAN+U gap changes by +28 meV when squeezed and by −26 meV when stretched, so dE/d ln V is −1.37 eV and dE/dP is 8.0 meV per GPa.", "The least direct gap changes by +27 meV when squeezed and by −24 meV when stretched, so its dE/d ln V is −1.27 eV and its dE/dP is 7.4 meV per GPa.", "The integral of the spin density's size, which is 0.60 μB per atom, changes by −0.03% when squeezed and by +0.03% when stretched, so d ln m/d ln V is 0.01."]}, "run_times": {"this_property": ["r²SCAN+U relaxation in a fixed cell, 5 runs (20 atoms, 196 k-points, spin-polarised): from 18 s (2 steps) to 25 s (4 steps) on 16 vCPUs (AMD EPYC), summing to 1.8 min.", "r²SCAN+U single point with band energies, 3 runs (20 atoms, 196 k-points, bands at 26 k-points, spin-polarised): 13 to 14 s each on 16 vCPUs (AMD EPYC), summing to 40 s.", "Together these used 39 vCPU-minutes."]}}